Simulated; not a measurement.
{"formula": "Y6NiRu", "space_group": "Pmc2_1", "property": "Mössbauer parameters", "of": {"nucleus": "99Ru"}, "method": {"name": "r²SCAN", "program": "dft", "known_error": "In our tests its isomer shifts missed 11 measured ones by 0.06 mm/s on average, of a range of 1.9."}, "notes": ["The parameters are for atoms at rest. Velocities are for the γ ray of 89.4 keV. The coupling is eQVzz, for the excited level's tabulated quadrupole moment Q of +231 mb (Stone, IAEA, INDC(NDS)-0833, 2021).", "The hyperfine field rests on the calculated magnetic order, leaves out its orbital and dipolar parts, which can be as large, and isn't given as a value. In our tests on two oxides, with parallel spins, it was 0.9 and 2.9 times the measured one.", "The isomer shift is against Ru metal, from the density at the nucleus by a straight line that is fitted to the measured shifts of 11 sites. Four of those are complex ions, which we calculated in salts of our own choice. We haven't compared this nucleus's calculated couplings with measured ones.", "The gradients are those of the magnetic state, whose order, uneven filling of the orbitals or slight distortion can give a site a gradient or an asymmetry that the structure's symmetry forbids."], "caution": "The crystal's structure or ground state is in some doubt; see the notes after the results.", "values": {"sites": {"Ru": {"isomer_shift_mm_per_s": 0.26, "quadrupole_coupling_mm_per_s": 0.5, "Vzz_1e21_V_per_m2": 6.44, "asymmetry": 0.61, "Vzz_axis": "towards a neighbouring Y", "contact_hyperfine_field_T": null}}}, "structure": {"cell": {"a": 9.445, "b": 6.392, "c": 7.105}, "sites": [["Y", "2a", 0, 0.1095, 0], ["Y", "2b", 0.5, 0.3851, 0.0843], ["Y", "4c", 0.1841, 0.4255, 0.3653], ["Y", "4c", 0.3186, 0.0702, 0.7165], ["Ni", "2a", 0, 0.3016, 0.6516], ["Ru", "2b", 0.5, 0.2156, 0.4292]], "relaxed_in": "r²SCAN", "starting_structure": "a guess, made by putting other elements into another crystal's structure, and relaxing or resizing it with learned potentials"}, "ground_state": {"method": "r²SCAN", "program": "dft", "energy_above_hull_meV_per_atom": 14, "magnetic_order": "ferromagnetic", "kind_of_order_is_decided_in_this_method": false}, "notes_on_the_results": {"notes": ["At Ru the calculation gives a contact hyperfine field of +0.7 T, counted as positive along the crystal's net spin moment.", "By Löwdin's projections, Ru's d orbitals hold 7.64 electrons, and dxy + dx²−y² − (dxz + dyz)/2 − dz² is −0.04, with z along the axis of Vzz. These counts move charge from anions to cations, so they compare only between sites with like neighbours, and to about 0.03 electron. A positive imbalance makes Vzz more positive, but uneven p orbitals, which aren't counted, often outweigh it.", "The remaining notes are on the crystal's structure and ground state.", "DFT often gives a metal weak moments that the real one lacks, so this one's may not be real."]}, "run_times": {"this_property": ["r²SCAN single point with electric field gradients, 2 runs (16 atoms, spin-polarised): 2.2 min (240 k-points) and 3.9 min (448 k-points) on 16 vCPUs (AMD EPYC).", "r²SCAN single point (16 atoms, 240 k-points, spin-polarised): 2.7 min on 16 vCPUs (AMD EPYC).", "Together these used 2.4 vCPU-hours."]}}